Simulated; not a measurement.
{"formula": "ZnInGaO4", "space_group": "R3m", "property": "a dopant's or impurity's charge states, levels and formation energy", "of": {"defect": "K on In's site"}, "series": ["Guests on In's site in ZnInGaO4 (R3m)", "K on In's site in different crystals"], "results": {"r²SCAN": {"method": {"name": "r²SCAN supercell at one k-point, searched from several starting structures in PBEsol, corrected for its size, and set against HSE06's band edges, with the energies of the states that are stable or nearly so from a larger supercell of 175 atoms", "program": "VASP 6.6.1 for the supercells and the alignment of the band edges, and our DFT code for the host's permittivities, gap in HSE06 and competing phases, with our own scripts for the search, the relaxations and the size correction", "known_error": "As it's run here, against 16 measured levels of s and p elements on a site (12 in Si or Ge), this method was 0.09 eV off on average, or 7% of the gap (34% at worst), where guessing mid-gap is 31% off. That passed our mark. It gave no value for 2 more. The tests of the method as it's run here weren't blind: the calculation, and our rules for which values count, were refined after results on those cases had been seen, though nothing was fitted to them. Localised holes have come out as much as 0.8 eV too deep, which for Zn in Ga₂O₃ was 108% of the measured depth. Formation energies were checked only for 8 interstitial 3d metals in Si, and were 0.43 eV (16%) from measured ones on average, and mostly too low.", "formation_energies": "They are VASP's, all raised by 0.04 eV, which is our DFT code's difference from it on single points at a charge of −2, each with its own elements. That is because VASP's PAW files here are lighter."}, "values": {"host_band_gap_in_HSE06_eV": 3.03, "stable_charges": [0, -1, -2], "further_charges_may_be_stable": true, "transition_levels": [{"charges": "0/-1", "above_valence_band_eV": null, "below_conduction_band_eV": null}, {"charges": "-1/-2", "rests_on": "the carrier's orbital in the distorted cell without it, which avoids self-interaction", "above_valence_band_eV": 1.2, "below_conduction_band_eV": 1.83, "kind": "hole localised at the defect"}], "formation_energy_with_fermi_level_at_valence_band_top_eV": {"0": null, "-1": 5.77, "-2": 6.98}, "formation_energy_with_fermi_level_in_mid_gap_eV": 3.95, "growth_for_these_energies": {"favours_the_defect": "most", "chemical_potentials_from_elements_at_0_K_eV": {"K": -2.23, "In": -2.98}, "in_equilibrium_with": ["the phases into which the crystal would decompose, in its place", "O₂ gas at 1000 K and 1 bar", "solid ZnO from the Materials Project", "solid In₂O₃ from the Materials Project", "solid ZnGa₂O₄ from the Materials Project", "solid KGaO₂ from the Materials Project"]}, "unpaired_electrons": {"-1": 1, "-2": 0}, "capture_of_a_carrier": {"charge_before": -1, "captures": "electron", "zero_phonon_line_eV": 1.82, "relaxation_energy_eV": 0.8, "mean_phonon_energy_meV": 47, "huang_rhys_factor": 17.0, "classical_barrier_to_nonradiative_capture_eV": 0.33, "emission_peak_if_radiative_eV": 1.03, "emission_width_at_300_K_eV": 0.54}}, "bader_charges": {"method": "Bader's partition of r²SCAN's density in our DFT code, on VASP's structures and spins, in units of e. They are usually much smaller than formal charges.", "by_the_cell's_charge": {"−2": {"guest": 0.79, "atom_that_it_replaces": 1.96, "nearest_neighbours": [{"element": "O", "count": 7, "mean_charge": -1.33, "in_the_perfect_crystal": -1.31}]}}}, "second_code": {"method": "Our DFT code repeated the stable states in r²SCAN as single points on VASP's structures and spins, with its own PAW files and its own energies of the elements. It then searched each for a lower electronic state, with the spin free and the atoms held. The structures, the band edges, any change in a larger supercell and any hydrogen-like estimate are taken from the first calculation, so those aren't checked. For a localised carrier only the closed shell at its structure was repeated, since its energy is taken from that.", "levels_above_valence_band": {"(−1/−2)": {"VASP_eV": 1.2, "dft_eV": 1.19, "difference_as_percent_of_the_gap": -0.6}}, "formation_energy_from_the_elements_in_mid_gap": {"VASP_eV": 4.67, "dft_eV": 4.71, "difference_as_percent": 0.8}, "search_by_charge": {"−2": "It found no state more than 0.05 eV lower."}}}, "HSE06": {"method": {"name": "HSE06 supercell at one k-point, with the atoms relaxed from where r²SCAN left them after a search in PBEsol, and from its own state with a further hole, and corrected for its size, with r²SCAN's changes of energy in a larger supercell of 175 atoms", "program": "Our DFT code, after the semilocal runs in VASP 6.6.1, with our own scripts for the search, the relaxations and the size correction", "known_error": "As it's run here, against 18 measured levels of s and p elements on a site (13 in Si or Ge), this method was 0.08 eV off on average, or 9% of the gap (36% at worst), and mostly too high, where guessing mid-gap is 32% off. That passed our mark. The tests of the method as it's run here weren't blind: the calculation, and our rules for which values count, were refined after results on those cases had been seen, though nothing was fitted to them. It usually binds a localised hole less deeply than the study in r²SCAN does."}, "values": {"host_band_gap_eV": 3.06, "stable_charges": [0, -1, -2], "further_charges_may_be_stable": true, "transition_levels": [{"charges": "0/-1", "above_valence_band_eV": 0.76, "below_conduction_band_eV": 2.29}, {"charges": "-1/-2", "above_valence_band_eV": 1.01, "below_conduction_band_eV": 2.05}], "capture_of_a_carrier": {"charge_before": -1, "captures": "electron", "zero_phonon_line_eV": 2.05, "relaxation_energy_eV": 1.05, "mean_phonon_energy_meV": 43, "huang_rhys_factor": 24.5, "classical_barrier_to_nonradiative_capture_eV": 0.24, "emission_peak_if_radiative_eV": 1.0, "emission_width_at_300_K_eV": 0.6}}}, "DD-RSH-CAM": {"method": {"name": "DD-RSH-CAM supercell at one k-point, with the atoms relaxed from where r²SCAN left them after a search in PBEsol, and from its own state with a further hole, and corrected for its size, with r²SCAN's changes of energy in a larger supercell of 175 atoms", "program": "Our DFT code, after the semilocal runs in VASP 6.6.1, with our own scripts for the search, the relaxations and the size correction", "known_error": "As it's run here, against 16 measured levels of s and p elements on a site (13 in Si or Ge), this method was 0.10 eV off on average, or 10% of the gap (42% at worst), and mostly too high, where guessing mid-gap is 31% off. That passed our mark. It gave no value for 2 more. The tests of the method as it's run here weren't blind: the calculation, and our rules for which values count, were refined after results on those cases had been seen, though nothing was fitted to them. Localised holes have come out over 1 eV too deep, which for Li in MgO is over 150% of the measured depth."}, "values": {"host_band_gap_eV": 4.49, "stable_charges": [0, -1, -2], "further_charges_may_be_stable": true, "transition_levels": [{"charges": "0/-1", "above_valence_band_eV": 2.15, "below_conduction_band_eV": 2.34}, {"charges": "-1/-2", "above_valence_band_eV": 2.43, "below_conduction_band_eV": 2.06}], "capture_of_a_carrier": {"charge_before": 0, "captures": "electron", "zero_phonon_line_eV": 2.34, "relaxation_energy_eV": 1.23, "mean_phonon_energy_meV": 43, "huang_rhys_factor": 28.4, "classical_barrier_to_nonradiative_capture_eV": 0.25, "emission_peak_if_radiative_eV": 1.11, "emission_width_at_300_K_eV": 0.66}}}}, "agreement": "The functionals r²SCAN, HSE06 and DD-RSH-CAM agree that this defect can turn negative (an acceptor level), and that it is stable at a charge of 0, −1 and −2. A level counts here however deep it is, and needn't dope the crystal. Further charges may be stable in each. Of the levels that can be compared, (0/−1) differs most: HSE06 and DD-RSH-CAM put it 25% and 48% of the way up their gaps, and differ by 23% of the gap. Levels that aren't settled in r²SCAN are left out of this comparison, and may differ more. These results aren't independent: the hybrids start from r²SCAN's structures and spins, from each other's, or from their own with a further hole, and try no other charge, and r²SCAN takes HSE06's band edges.", "formation_energy_from_the_elements_in_mid_gap": {"about": "The guest comes from its element at 0 K, and any atom that it replaces returns to its own, so no compound limits their chemical potentials. The Fermi level is in the middle of HSE06's gap, and each method has its own lowest charge there. The elements have r²SCAN's structures and magnetic orders in each method, but for weak moments and moves worth under 0.05 eV, and any change that r²SCAN found in a larger supercell is added in each, unless the notes on HSE06 say otherwise. Unless it's noted otherwise, the r²SCAN and rev-vdW-DF2 values are VASP's, shifted by our DFT code's difference from it on single points in r²SCAN. The HSE06 value comes from the same code and supercells as its levels, with no dispersion forces. The rev-vdW-DF2 value comes from single points in VASP on r²SCAN's structures and spins, at each charge within 0.5 eV of the lowest in r²SCAN. HSE06's and rev-vdW-DF2's formation energies haven't been checked against measurements.", "r²SCAN": {"program": "VASP, shifted towards our DFT code", "charge": -2, "energy_eV": 4.71}, "HSE06": {"program": "our DFT code", "charge": -2, "energy_eV": 4.73, "by_charge_with_fermi_level_at_valence_band_top_eV": {"0": 6.01, "−1": 6.78, "−2": 7.79}}, "rev-vdW-DF2": {"program": "VASP, shifted towards our DFT code", "charge": -2, "energy_eV": 4.36}, "agreement": {"on_the_sign": "they agree", "spread_eV": 0.37, "spread_as_percent_of_the_mean_size": 8}}, "explaining_quantities": {"about": "These are for the first supercell, and the charges that came out stable, except those whose energy is only an estimate. Each functional relaxes from the last one's structure, and stops once it's predicted to gain under 8 meV more (16 in r²SCAN, after its first step), so distances may be a few hundredths of an Å off its own minimum, or still the last one's. One k-point can split bonds that should be equal, by as much as 6% for a soft centre in a narrow gap, and so a splitting of that size doesn't show a real distortion. A guest's move off its site may be false too. Orbitals are Kohn–Sham ones at the supercell's one k-point, which misses the band edges, and count from that functional's own valence-band top with no correction for the cell's charge, so they aren't transition levels. The nearest atoms needn't all be bonded.", "host_band_edges_on_r²SCAN's_structure_with_the_mean_potentials_aligned": {"r²SCAN": {"valence_band_top_eV": 0.0, "conduction_band_bottom_eV": 1.76}, "HSE06": {"valence_band_top_eV": -0.96, "conduction_band_bottom_eV": 2.07}}, "host_static_permittivity_in_r²SCAN_principal_values": [9.4, 9.4, 13.0], "r²SCAN": {"moments_and_shares": "within VASP's atomic spheres", "nearest_atoms_of_the_replaced_atom_Å": {"O": [2.18, 2.19, 2.19, 2.19, 2.19, 2.19]}, "by_charge": {"-1": {"nearest_atoms_Å": {"O": [2.44, 2.46, 2.46, 2.5, 2.5, 2.5]}, "guest_off_its_site_Å": 0.21, "largest_move_of_a_host_atom_Å": 0.37, "percent_of_the_trapped_carrier_on_the_guest": 5}, "-2": {"nearest_atoms_Å": {"O": [2.49, 2.5, 2.5, 2.5, 2.51, 2.51, 2.98]}, "guest_off_its_site_Å": 0.05, "largest_move_of_a_host_atom_Å": 0.34, "the_cell's_moment_μB": 0, "highest_filled_orbital": {"eV": 0.02, "percent_on_the_guest": 2}, "lowest_empty_orbital": {"eV": 2.96, "percent_on_the_guest": 1}}}}, "HSE06": {"moments_and_shares": "Hirshfeld's and Voronoi's, in our DFT code", "nearest_atoms_of_the_replaced_atom_Å": {"O": [2.18, 2.18, 2.18, 2.18, 2.19, 2.19]}, "by_charge": {"0": {"nearest_atoms_Å": {"O": [2.46, 2.46, 2.47, 2.48, 2.48, 2.48]}, "guest_off_its_site_Å": 0.22, "largest_move_of_a_host_atom_Å": 0.4, "the_cell's_moment_μB": 2, "moment_on_the_guest_μB": 0.06, "highest_filled_orbital": {"eV": 0.01, "percent_on_the_guest": 1}, "lowest_empty_orbital": {"eV": 1.49, "percent_on_the_guest": 4}}, "-1": {"nearest_atoms_Å": {"O": [2.47, 2.47, 2.47, 2.5, 2.5, 2.5]}, "guest_off_its_site_Å": 0.2, "largest_move_of_a_host_atom_Å": 0.4, "the_cell's_moment_μB": 1, "moment_on_the_guest_μB": 0.03, "highest_filled_orbital": {"eV": 0.06, "percent_on_the_guest": 1}, "lowest_empty_orbital": {"eV": 1.55, "percent_on_the_guest": 4}}, "-2": {"nearest_atoms_Å": {"O": [2.48, 2.49, 2.49, 2.49, 2.5, 2.5, 2.98]}, "guest_off_its_site_Å": 0.07, "largest_move_of_a_host_atom_Å": 0.34, "the_cell's_moment_μB": 0, "highest_filled_orbital": {"eV": 0.09, "percent_on_the_guest": 2}, "lowest_empty_orbital": {"eV": 4.27, "percent_on_the_guest": 0}}}}, "DD-RSH-CAM": {"moments_and_shares": "Hirshfeld's and Voronoi's, in our DFT code", "nearest_atoms_of_the_replaced_atom_Å": {"O": [2.18, 2.18, 2.18, 2.18, 2.19, 2.19]}, "by_charge": {"0": {"nearest_atoms_Å": {"O": [2.47, 2.47, 2.47, 2.47, 2.48, 2.49]}, "guest_off_its_site_Å": 0.17, "largest_move_of_a_host_atom_Å": 0.4, "the_cell's_moment_μB": 2, "moment_on_the_guest_μB": 0.06, "highest_filled_orbital": {"eV": 0.09, "percent_on_the_guest": 1}, "lowest_empty_orbital": {"eV": 3.99, "percent_on_the_guest": 4}}, "-1": {"nearest_atoms_Å": {"O": [2.47, 2.48, 2.48, 2.5, 2.5, 2.51]}, "guest_off_its_site_Å": 0.17, "largest_move_of_a_host_atom_Å": 0.4, "the_cell's_moment_μB": 1, "moment_on_the_guest_μB": 0.03, "highest_filled_orbital": {"eV": 0.19, "percent_on_the_guest": 1}, "lowest_empty_orbital": {"eV": 4.06, "percent_on_the_guest": 4}}, "-2": {"nearest_atoms_Å": {"O": [2.48, 2.5, 2.5, 2.5, 2.51, 2.51, 2.97]}, "guest_off_its_site_Å": 0.06, "largest_move_of_a_host_atom_Å": 0.35, "the_cell's_moment_μB": 0, "highest_filled_orbital": {"eV": 0.22, "percent_on_the_guest": 1}, "lowest_empty_orbital": {"eV": 5.76, "percent_on_the_guest": 0}}}}}, "structure": {"host": {"relaxed_in": "r²SCAN", "relaxed_by": "our DFT code", "cell": {"a": 3.311, "c": 25.765}, "sites": [["Zn", "3a", 0, 0, 0], ["In", "3a", 0, 0, 0.2157], ["Ga", "3a", 0, 0, 0.4317], ["O", "3a", 0, 0, 0.0977], ["O", "3a", 0, 0, 0.3553], ["O", "3a", 0, 0, 0.5074], ["O", "3a", 0, 0, 0.9235]], "starting_structure": "a calculated one from the Materials Project"}, "defect_in_r²SCAN": {"supercell_vectors_Å": [[-4.966, -8.601, 0.0], [4.966, -8.601, 0.0], [-1.655, -4.779, 8.588]], "the_16_nearest_atoms_from_the_guest_by_charge_Å": {"-1": [["O", 0.0, -2.21, 1.03], ["O", -1.95, 1.15, 0.96], ["O", 1.95, 1.15, 0.98], ["O", 1.84, -1.05, -1.32], ["O", -1.84, -1.07, -1.31], ["O", 0.01, 2.13, -1.31], ["O", 0.01, 0.0, -3.15], ["In", 3.3, 0.03, -0.19], ["In", 1.65, 2.87, -0.17], ["In", -3.31, 0.03, -0.2], ["In", -1.65, 2.87, -0.19], ["O", -0.02, 0.02, 3.34], ["In", 1.71, -2.86, -0.3], ["In", -1.71, -2.88, -0.27], ["Zn", -1.7, 1.0, 2.85], ["Zn", 1.69, 1.0, 2.86]], "-2": [["O", -1.93, 1.12, 1.09], ["O", 1.9, -1.1, -1.18], ["O", -0.01, -2.23, 1.12], ["O", 1.93, 1.12, 1.12], ["O", -1.91, -1.11, -1.19], ["O", 0.01, 2.21, -1.19], ["O", 0.01, 0.0, -2.98], ["In", 1.64, -2.86, -0.03], ["In", 3.3, 0.01, -0.03], ["In", -1.65, -2.86, -0.03], ["In", 1.65, 2.86, -0.03], ["In", -1.66, 2.86, -0.04], ["In", -3.31, 0.0, -0.04], ["O", -0.02, 0.01, 3.52], ["Zn", -1.68, 0.97, 2.98], ["Zn", 1.67, 0.97, 3.01]]}}}, "notes": {"on all the methods": ["Charges from 0 to −2 were calculated, in a supercell of 63 atoms whose images lie 9.9 Å apart. There, at one mean-value k-point, away from Γ, VASP relaxed 23 defect structures with PBEsol, and then, with r²SCAN, the best at each charge that the defect held. A relaxation stops, often at its first step in the second functional, once it is predicted to gain under 4 meV more in the first or 8 meV in the second (16 after its first step), and that gain is counted. One that runs out of steps may have up to 50 meV left. The size correction (after Kumagai and Oba) uses a static permittivity of 9.4 to 13.0 by axis. Of the structures in PBEsol, 4 began from random distortions, at a charge of −2. Where PBEsol left other forms near the best there, the lowest few were relaxed in r²SCAN too. Last, three in PBEsol began from the best structure of a nearby charge. That stage found no clearly lower state that is counted.", "Only the nearest neighbours are listed, so longer bonds may be left out.", "Every value leaves out spin–orbit coupling, which in r²SCAN narrows the host's gap by 0.02 eV (1%).", "The host was relaxed with its symmetry kept. On a coarser k-mesh that both codes took, VASP's gap with the supercell's PAW files differs from our DFT code's in HSE06 by −0.051 eV (−1.7%), and in DD-RSH-CAM by −0.065 eV (−1.5%). The conduction-band bottom is set by our DFT code's gap, so depths below it from VASP's cells would change by as much against VASP's own.", "DD-RSH-CAM's share of exact exchange comes from the electronic permittivity in r²SCAN, and wasn't made self-consistent. Fitted to the screening in the random-phase approximation on r²SCAN's bands, its inverse range is 1.45 Å⁻¹.", "The search can still miss a lower structure. In 91 settled defects of a random sample, twelve further random starting structures at each charge that they held lowered the least energy at some Fermi level by over 0.1 eV in 11, in r²SCAN's first supercell. The median of those falls was 0.4 eV (17% of the gap), and the largest 1.9 eV. Counting unstable charges too, 27 of 424 states fell by over 0.1 eV. This record's values include no such further random structures.", "To scale any error here, 0.1 eV is 3.3% of this crystal's gap in HSE06. The tests and other runs of ours that the methods' notes cite mostly used earlier builds of the programs."], "on r²SCAN": ["Aligned by the mean electrostatic potential, HSE06's valence-band top lies 0.96 eV below r²SCAN's, and its conduction-band bottom 0.32 eV above r²SCAN's, whose gap is 1.76 eV with the supercell's settings. Unless it is said below, a deep level stays put while those edges move, so its depth changes by that edge's shift.", "With r²SCAN, VASP also relaxed the states that are stable or nearly so in a larger supercell, of 175 atoms whose images lie 12.8 Å apart, and corrected them likewise. That changed their energies by 0.00 eV at −1 with the hole trapped and −0.11 eV at −2. The results include those changes, while the structures are the first cell's. Any other charge takes the change of the nearest one that was repeated without a trapped carrier. Counting from the valence-band top, the first cell alone gave (0/−1) not settled; (−1/−2) at 1.31 eV. A still larger cell might move (−1/−2) and the formation energy by up to as much again, either way.", "The level (0/−1) isn't given: a further hole may well be held like the one before it, but this method can't show how deeply. At the level (−1/−2) the hole is localised on a single O (one with 2 In, 1 K and 1 Zn neighbours). Its energy is taken from the orbital that it empties, in the distorted cell with that orbital filled, since r²SCAN would spread it out, and moves with the valence-band top from r²SCAN to HSE06. It isn't known whether the defect can turn positive.", "At a charge of −2, it has 7 O at 2.49 to 2.98 Å, where In had 7 O at 2.19 to 3.04 Å. At a charge of −1 the defect has the localised hole. 72% of its orbital is on one O, with 6% on one Zn nearby. The O's bond to Zn, of 1.91 Å, lengthens by 0.05 Å, its 2 bonds to In, of 2.11 Å, lengthen by 0.15 Å, and its bond to K, of 2.50 Å, shortens by 0.05 Å.", "At a charge of 0 it or the atoms near it can rearrange, but the best such structure that was found misses being stable by 0.53 eV where it comes nearest: it has 7 O at 2.39 to 2.64 Å, where In had 6 O at 2.19 Å, and lies 0.3 Å off the site, and 2 O atoms have moved 1.1 Å off their sites, and two O have formed a bond of 1.52 Å.", "These energies put the crystal 22 meV per atom above its competing phases of other formulas, which is within the functional's error, so it is taken as level with them, which narrows the chemical potentials' range or fixes them.", "At a charge of −1 the defect can capture an electron from the conduction-band bottom, which frees 1.82 eV. The atoms then move, by 2.6 amu^½ Å in mass-weighted distance, and give 0.80 eV to phonons, so the emission peaks at 1.03 eV. That relaxation includes its change of −0.09 eV from the first supercell to the larger one in r²SCAN, since that cell changed the two charges' energies unequally. Of the first supercell's 0.89 eV, 0.39 eV is the correction for the cell's size, mostly for the ions' polarisation beyond it. The motion and its forces are only those within the cell. By the forces that set off that motion, the phonons' mean energy is 47 meV, and so the Huang–Rhys factor is 17. That makes the band 0.46 eV wide at half its height in the cold, and 0.54 eV at 300 K. The two states' parabolas cross 0.33 eV up, which is the classical barrier to capture without light. Any error in HSE06's gap passes into these energies. Stiff modes rule the phonons' mean energy, so the Huang–Rhys factor is a lower bound. In our tests of an earlier version of this method in GaN, emission peaks were 0.15 to 0.9 eV too low, or 4 to 26% of its gap.", "These further numbers aren't settled. By r²SCAN's own states, at 0, −1 and −2, without the trapped one, (0/−2) lies 0.45 eV above the valence-band top, and the metastable (0/−1) lies 0.49 eV above the valence-band top. A carrier in a wide orbital is counted from its band edge there, and moves with it from r²SCAN to HSE06. The energy of so spread a hole depends on the cell. At its one k-point, the perfect crystal's highest filled level lies 0.15 eV below the valence-band top.", "By this method a hole also traps itself in the perfect crystal, by perhaps 0.25 eV, so no more than the rest of its depth binds it to the defect.", "These numbers aren't settled, and are only for information. With the Fermi level at the valence-band top, the formation energy came out at 5.54 eV or less at a charge of 0. A bound isn't a run's energy, but that of the next charge with a weakly bound carrier added.", "O₂ is taken as no richer than at 1000 K and 1 bar, and all else is at 0 K.", "HSE06 often makes so wide a gap too narrow, by a few tenths of an eV or, in the widest, by over 2 eV, so levels may lie further from one edge or both than is given, and one just inside the true gap may be missed. The edges' error also passes into the formation energies of charged states, and of those with a shallow or localised carrier.", "The chemical potentials rest on energies at 0 K in r²SCAN, by our DFT code, of the elements, the host and any competing phases, each relaxed within its symmetry and searched for lower magnetic states in small cells. Those phases were picked from lists of known and predicted crystals by earlier calculations and learned potentials' estimates, so one may have been missed. Unmeasured cells that seem to be only the host with a little of the guest weren't counted."], "on HSE06": ["Our DFT code then relaxed the perfect cell and five of the defect's structures in HSE06, on the same lattice. The perfect cell's atoms moved by up to 0.01 Å, which gained 0.02 eV, and the defect's structures were given the same moves beforehand. The valence-band top and the gap of 3.06 eV are HSE06's by our DFT code for the crystal's own cell, whose atoms were relaxed likewise, but on a k-mesh and with its symmetry kept. That widened the gap by 0.03 eV.", "At each structure's end our DFT code searched for a lower electronic state, with the net spin free. The atoms were held in that search, so it can miss a state that is lower only once they have moved. For the states that count it found none more than 0.03 eV lower.", "At a charge of 0 the defect was also relaxed from this hybrid's state at a charge of −1, with a further hole put on another O nearby, which gave the state that counts, whose gain on relaxing is from there. It takes the larger supercell's change at −1, whatever is said of its own charge.", "With r²SCAN, VASP also relaxed the states that are stable or nearly so in a larger supercell, of 175 atoms whose images lie 12.8 Å apart, and corrected them likewise. That changed their energies by 0.00 eV at −1 and −0.11 eV at −2. HSE06 wasn't run in that cell, and its energies at those charges are given the same changes. A still larger cell might move a level by up to as much again, either way. Any other charge takes the change of the nearest one that was repeated without a trapped carrier. Where its own hole is spread and not trapped, that state takes the change of the one without it.", "As the Fermi level rises through the gap, the defect's charge goes from 0 to −1, then −2. (0/−1) lies 0.76 eV above the valence-band top and 2.29 eV below the conduction-band bottom. (−1/−2) lies 1.01 eV above the valence-band top and 2.05 eV below the conduction-band bottom. No positive state was found to be stable in the gap.", "Counting from the valence-band top, the study from r²SCAN's energies, in HSE06's gap of 3.03 eV on r²SCAN's structure, has (0/−1) not settled; (−1/−2) at 1.20 eV. That study's energy at a charge of −1 isn't plain r²SCAN's, whose self-interaction tends to spread a carrier. The trapped hole's energy is taken from its orbital, as calculated in the same structure without that carrier.", "At a charge of −2, it has 7 O at 2.48 to 2.98 Å, where In had 7 O at 2.18 to 3.03 Å. At a charge of −1, with one unpaired electron and 83% of the atoms' spin on one O, it has 6 O at 2.47 to 2.50 Å, where In had 6 O at 2.18 Å. At a charge of 0, with two unpaired electrons and 83% of the atoms' spin on two O, it has 6 O at 2.47 Å, where In had 6 O at 2.18 Å.", "The defect's own relaxation in HSE06 gained 0.63 eV at 0, 0.04 eV at −1 and 0.02 eV at −2. With self-interaction taken out, the study in r²SCAN traps a hole 1.20 eV from the valence-band top, at a charge of −1. Methods can differ by half an eV or more on such a carrier, even on one structure.", "At a charge of −1 the defect can capture an electron from the conduction-band bottom, which frees 2.05 eV. The atoms then move, by 3.1 amu^½ Å in mass-weighted distance, and give 1.05 eV to phonons, so the emission peaks at 1.00 eV. Of that relaxation, 0.30 eV is the correction for the cell's size, mostly for the ions' polarisation beyond it. The motion and its forces are only those within the cell. By the forces that set off that motion, the phonons' mean energy is 43 meV, and so the Huang–Rhys factor is 24. That makes the band 0.50 eV wide at half its height in the cold, and 0.60 eV at 300 K. The two states' parabolas cross 0.24 eV up, which is the classical barrier to capture without light. Any error in HSE06's gap passes into these energies. Stiff modes rule the phonons' mean energy, so the Huang–Rhys factor is a lower bound. This hybrid's light, as it's calculated here, wasn't checked against measurement.", "No run was made at a positive charge, since the search stops where PBEsol shows no level of the defect's own for more holes, so such a state isn't ruled out.", "HSE06 often makes so wide a gap too narrow, by a few tenths of an eV or, in the widest, by over 2 eV, so levels may lie further from one edge or both than is given, and one just inside the true gap may be missed.", "The search can miss holes that are trapped on separate anions, and the hybrid was given a further start for them only where its notes say so, on one choice of atoms. So a state with several holes may lie lower than any here, by some tenths of an eV or more, which would move or add levels on the valence band's side.", "A further hole began with its spin parallel to the others. "], "on DD-RSH-CAM": ["Our DFT code then relaxed the perfect cell and five of the defect's structures in DD-RSH-CAM, on the same lattice. The perfect cell's atoms moved by up to 0.02 Å, which gained 0.06 eV, and the defect's structures were given the same moves beforehand. The valence-band top and the gap of 4.49 eV are DD-RSH-CAM's by our DFT code for the crystal's own cell, whose atoms were relaxed likewise, but on a k-mesh and with its symmetry kept. That widened the gap by 0.06 eV. DD-RSH-CAM's share of exact exchange falls from 100% at short range to 24% at long range, which is the inverse of the crystal's electronic permittivity, and is half way between at 0.3 Å.", "At each structure's end our DFT code searched for a lower electronic state, with the net spin free. The atoms were held in that search, so it can miss a state that is lower only once they have moved. For the states that count it found none more than 0.03 eV lower.", "At a charge of 0 the defect was also relaxed from this hybrid's state at a charge of −1, with a further hole put on another O nearby, which gave the state that counts, whose gain on relaxing is from there. It takes the larger supercell's change at −1, whatever is said of its own charge.", "With r²SCAN, VASP also relaxed the states that are stable or nearly so in a larger supercell, of 175 atoms whose images lie 12.8 Å apart, and corrected them likewise. That changed their energies by 0.00 eV at −1 and −0.11 eV at −2. DD-RSH-CAM wasn't run in that cell, and its energies at those charges are given the same changes. A still larger cell might move a level by up to as much again, either way. Any other charge takes the change of the nearest one that was repeated without a trapped carrier. Where its own hole is spread and not trapped, that state takes the change of the one without it.", "As the Fermi level rises through the gap, the defect's charge goes from 0 to −1, then −2. (0/−1) lies 2.15 eV above the valence-band top and 2.34 eV below the conduction-band bottom. (−1/−2) lies 2.43 eV above the valence-band top and 2.06 eV below the conduction-band bottom. No positive state was found to be stable in the gap.", "Counting from the valence-band top, the study from r²SCAN's energies, in HSE06's gap of 3.0 eV, has (0/−1) not settled; (−1/−2) at 1.20 eV. That puts (−1/−2) 1.82 eV below HSE06's conduction-band bottom. That study's energy at a charge of −1 isn't plain r²SCAN's, whose self-interaction tends to spread a carrier. The trapped hole's energy is taken from its orbital, as calculated in the same structure without that carrier.", "At a charge of −2, it has 7 O at 2.48 to 2.97 Å, where In had 7 O at 2.18 to 3.02 Å. At a charge of −1, with one unpaired electron and 90% of the atoms' spin on one O, it has 6 O at 2.47 to 2.51 Å, where In had 6 O at 2.18 Å. At a charge of 0, with two unpaired electrons and 90% of the atoms' spin on two O, it has 6 O at 2.47 to 2.49 Å, where In had 6 O at 2.18 Å.", "The defect's own relaxation in DD-RSH-CAM gained 0.59 eV at 0, 0.09 eV at −1 and 0.02 eV at −2. With self-interaction taken out, the study in r²SCAN traps a hole 1.20 eV from the valence-band top, at a charge of −1. Methods can differ by half an eV or more on such a carrier, even on one structure.", "At a charge of 0 the defect can capture an electron from the conduction-band bottom, which frees 2.34 eV. The atoms then move, by 3.1 amu^½ Å in mass-weighted distance, and give 1.23 eV to phonons, so the emission peaks at 1.11 eV. Of that relaxation, 0.33 eV is the correction for the cell's size, mostly for the ions' polarisation beyond it. The motion and its forces are only those within the cell. By the forces that set off that motion, the phonons' mean energy is 43 meV, and so the Huang–Rhys factor is 28. That makes the band 0.54 eV wide at half its height in the cold, and 0.66 eV at 300 K. The two states' parabolas cross 0.25 eV up, which is the classical barrier to capture without light. Any error in DD-RSH-CAM's gap passes into these energies. Stiff modes rule the phonons' mean energy, so the Huang–Rhys factor is a lower bound. This hybrid's light, as it's calculated here, wasn't checked against measurement.", "No run was made at a positive charge, since the search stops where PBEsol shows no level of the defect's own for more holes, so such a state isn't ruled out.", "In our tests on oxides of Zn, Cd or main-group metals, DD-RSH-CAM's gap was usually wider than the measured one, in nine of them by 0.7 eV on average. So this gap may be too wide, and levels may lie nearer one edge or both than is given.", "The search can miss holes that are trapped on separate anions, and the hybrid was given a further start for them only where its notes say so, on one choice of atoms. So a state with several holes may lie lower than any here, by some tenths of an eV or more, which would move or add levels on the valence band's side.", "A further hole began with its spin parallel to the others. "]}, "run_times": ["HSE06 single point, with a search for lower states, in our DFT code (63 atoms): 171 s on 8 vCPUs (AMD EPYC).", "HSE06 relaxation, with a search for lower states, in our DFT code, 2 runs (63 atoms): 124 to 2,717 s each on 8 vCPUs (AMD EPYC, Intel Xeon).", "HSE06 band edges of the host in our DFT code (7 atoms): 11 s on 16 vCPUs (AMD EPYC).", "HSE06 relaxation of the host's own cell in our DFT code (7 atoms): 36 s on 8 vCPUs (AMD EPYC).", "HSE06 band edges of the host in our DFT code (7 atoms): 19 s on 8 vCPUs (AMD EPYC).", "HSE06 relaxation, with a search for lower states, in our DFT code, 3 runs (63 atoms): 16 to 25 s each on one H200.", "HSE06 relaxation, with a search for lower states, in our DFT code (63 atoms): 32 s on one H100.", "DD-RSH-CAM single point, with a search for lower states, in our DFT code, 2 runs (63 atoms): 296 to 1,515 s each on 8 vCPUs (AMD EPYC).", "DD-RSH-CAM relaxation, with a search for lower states, in our DFT code, 3 runs (63 atoms): 214 to 4,938 s each on 8 vCPUs (AMD EPYC, Intel Xeon).", "DD-RSH-CAM band edges of the host in our DFT code (7 atoms): 19 s on 16 vCPUs (AMD EPYC).", "DD-RSH-CAM relaxation of the host's own cell in our DFT code (7 atoms): 60 s on 8 vCPUs (AMD EPYC).", "DD-RSH-CAM band edges of the host in our DFT code (7 atoms): 63 s on 8 vCPUs (Intel Xeon).", "DD-RSH-CAM relaxation, with a search for lower states, in our DFT code, 2 runs (63 atoms): 31 to 40 s each on one H100.", "DD-RSH-CAM relaxation, with a search for lower states, in our DFT code, 2 runs (63 atoms): 22 to 42 s each on one H200.", "HSE06 single point, with a search for lower states, in our DFT code (63 atoms): 10 s on one H200.", "HSE06 single point of a reference in our DFT code, 2 runs (1 atoms): 16 to 26 s each on 8 vCPUs (AMD EPYC).", "r²SCAN single point, with a search for lower states, in our DFT code, 3 runs (63 atoms): 30 to 43 s each on 8 vCPUs (AMD EPYC).", "r²SCAN single point of a reference in our DFT code, 2 runs (1 atoms): 4 s each on 8 vCPUs (AMD EPYC)."]}